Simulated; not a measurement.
{"formula": "Ca2IrCuAl4", "space_group": "Amm2", "property": "orbital make-up of the electronic states", "method": {"name": "r²SCAN, with Löwdin's projections of the states", "program": "our DFT code", "known_error": "In our tests on 61 crystals, our DFT code and VASP agreed within 0.05 eV on a centre and 1 point on a share nine times in ten, but another choice of orbitals often changes a share by 10 to 60% of itself, and typically moves a centre by 0.1 eV, or by 0.3 for an early metal's d and 0.7 for a metal's p."}, "notes": ["Our DFT code projects the states on free atoms' orbitals, made orthogonal by Löwdin's method, and our own script averages over energy, so counts and shares are approximate.", "A shell's centre is the mean energy of the middle 80% of its filled states, over all its element's atoms, and its marks are the means around their 10% and 90% points. Its count includes its share of the bonds, so a formally empty shell has one too.", "Energies are from the Fermi level, and states are counted down to −12 eV, or −17 for Al 3p. A shell may have gaps between its marks, so its centre is a mean and needn't be a level. Weight in a distant band can pull a mark far out, and the centre too.", "Densities of states are of both spins, and are converged to about 5%, except beside narrow peaks and in dips. Those at the Fermi level are averaged over about 0.1 eV, so beside a steep edge they take in its tail.", "The rest of the states lies in shells that aren't named, such as most elements' outer s, or in no orbital, as between the atoms. Most metals' empty p shells aren't projected on, so their neighbours' counts and shares take in part of that weight.", "The empty d shell of Ca is projected on for the shares, and not for the counts.", "The d shell of Ca is wide enough to take in part of the neighbours' states, so its weight at the Fermi level can be too high.", "These states are calculated without spin–orbit coupling, which would split Ir 5d."], "values": {"filled_shells": {"Ir 5d": {"electrons_per_atom": 8.4, "centre_eV": -2.95, "lower_mark_eV": -4.7, "upper_mark_eV": -1.3}, "Cu 3d": {"electrons_per_atom": 9.7, "centre_eV": -3.76, "lower_mark_eV": -4.4, "upper_mark_eV": -3.1}, "Al 3p": {"electrons_per_atom": 2.5, "centre_eV": -2.87, "lower_mark_eV": -6.5, "upper_mark_eV": -0.5}}, "states_at_the_fermi_level_per_eV_per_atom": 0.38, "mean_states_per_eV_per_atom_in_ranges_from_the_fermi_level": {"−1.5 to 0 eV": 0.48, "−0.3 to 0 eV": 0.41, "0 to 0.3 eV": 0.4, "0 to 1.5 eV": 0.32}, "shares_at_the_fermi_level_percent": {"Al 3p": 50, "Ca 3d": 22, "Ir 5d": 11, "Cu 3d": 2, "the rest": 15}, "states_at_the_fermi_level_per_eV_per_atom_of_its_element": {"Ca 3d": 0.34, "Ir 5d": 0.35, "Cu 3d": 0.056, "Al 3p": 0.38}}, "structure": {"cell": {"a": 7.151, "b": 4.128, "c": 10.572}, "sites": [["Ca", "2a", 0, 0, 0], ["Ca", "2b", 0.5, 0, 0.1105], ["Ir", "2a", 0, 0, 0.2737], ["Cu", "2b", 0.5, 0, 0.8357], ["Al", "4c", 0.1923, 0, 0.724], ["Al", "4c", 0.3097, 0, 0.3891]], "relaxed_in": "r²SCAN", "starting_structure": "a calculated one from the Open Quantum Materials Database"}, "ground_state": {"method": "r²SCAN", "program": "our DFT code", "energy_above_hull_meV_per_atom": 17, "magnetic_order": "none"}, "notes_on_the_results": {"notes": ["Within 1.5 eV of the Fermi level the density of states, per eV and atom and averaged over about 0.1 eV, is highest (0.65) at −0.95 eV. Within 1.5 eV of the Fermi level it is lowest (0.19) at +1.20 eV."]}, "run_times": {"this_property": ["Our DFT code, r²SCAN single point with density of states, 2 runs (8 atoms, 405 k-points, 2,601-point k-mesh for the density of states): 38 to 40 s each on 16 vCPUs (AMD EPYC).", "Of these, the runs added for the analysis of the shells (methods run: r²SCAN) used 11 vCPU-minutes.", "Of these, the runs added for the analysis of the Fermi level (methods run: r²SCAN) used 10 vCPU-minutes.", "A calculation may also rest on runs that weren't added for it."]}}